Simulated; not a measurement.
{"formula": "MgHgSe2", "space_group": "P3m1", "property": "point defect", "of": {"defect": "Se on Hg's site"}, "method": {"name": "r²SCAN+rVV10 supercell at one k-point, searched from several starting structures in PBEsol, corrected for its size, and set against HSE06's band edges", "program": "VASP 6.6.1, with our DFT code for the band edges and the permittivity, and pydefect 0.10.1 for the correction"}, "notes": ["Charges from +4 to 0 were calculated, in a supercell of 48 atoms whose images lie 11.0 Å apart. There, at one mean-value k-point, away from Γ, VASP relaxed 18 defect structures with PBEsol, and then, with r²SCAN+rVV10, the best at each charge that the defect held. A relaxation stops, often at its first step in the second functional, once it is predicted to gain under 4 meV more in the first or 8 meV in the second, and that gain is counted. One that runs out of steps may have up to 50 meV left. The size correction (after Kumagai and Oba) uses a static permittivity of 10.8 to 13.1 by axis.", "The remaining notes are on the crystal's structure and ground state.", "Without spin–orbit coupling, a narrow gap in r²SCAN+rVV10 of a compound of Sb, Te, Hg or Tl can be too wide as well as too narrow."], "caution": "Some of these results are doubtful; see the notes after them.", "structure": {"cell": {"a": 4.279, "c": 6.94}, "sites": [["Mg", "1a", 0, 0, 0], ["Hg", "1b", "1/3", "2/3", 0.4892], ["Se", "1a", 0, 0, 0.6283], ["Se", "1b", "1/3", "2/3", 0.106]], "relaxed_in": "r²SCAN+rVV10", "starting_structure": "a calculated one from the Open Quantum Materials Database"}, "values": {"host_band_gap_eV": 1.15, "stable_charges": [2, 1, 0], "further_charges_may_be_stable": true, "transition_levels": [{"charges": "+2/+1", "above_valence_band_eV": 0.29, "below_conduction_band_eV": 0.85}, {"charges": "+1/0", "above_valence_band_eV": 0.48, "below_conduction_band_eV": 0.67}], "formation_energy_with_fermi_level_at_valence_band_top_eV": {"+2": 0.78, "+1": 1.07, "0": 1.55}, "formation_energy_with_fermi_level_in_mid_gap_eV": 1.55, "growth_for_these_energies": {"favours_the_defect": "most", "chemical_potentials_from_elements_at_0_K_eV": {"Se": -0.07, "Hg": -0.44}, "in_equilibrium_with": ["the phases into which the crystal would decompose, in its place", "solid HgSe from the Materials Project", "solid MgSe from the Materials Project", "solid MgSe₂ from the Materials Project"]}, "opposite_growth": {"chemical_potentials_from_elements_at_0_K_eV": {"Se": -0.51, "Hg": 0.0}, "in_equilibrium_with": ["the phases into which the crystal would decompose, in its place", "elemental Hg", "solid HgSe from the Materials Project"], "adds_to_formation_energy_eV": 0.88}, "unpaired_electrons": {"+2": 0, "+1": 1, "0": 0}, "capture_of_a_carrier": {"charge_before": 1, "captures": "electron", "zero_phonon_line_eV": 0.67, "relaxation_energy_eV": 0.46, "mean_phonon_energy_meV": 20, "huang_rhys_factor": 23.0, "classical_barrier_to_nonradiative_capture_eV": 0.02, "emission_peak_if_radiative_eV": null, "emission_width_at_300_K_eV": null}}, "ground_state": {"method": "r²SCAN+rVV10", "program": "our DFT code", "energy_above_hull_meV_per_atom": 38, "magnetic_order": "none"}, "notes_on_the_results": {"notes": ["Aligned by the mean electrostatic potential, HSE06's valence-band top lies 0.27 eV below r²SCAN+rVV10's, and its conduction-band bottom 0.22 eV above r²SCAN+rVV10's, whose gap is 0.66 eV with the supercell's settings. These values leave out spin–orbit coupling, which narrows the ground state's gap by 0.09 eV. Unless it is said below, a deep level stays put while those edges move, so its depth changes by that edge's shift.", "At a charge of +2, it has 4 Se at 2.45 to 2.87 Å, where Hg had 4 Se at 2.65 Å. At a charge of +1, with one unpaired electron and 74% of the atoms' spin on two Se, it has 3 Se at 2.48 to 2.76 Å, where Hg had 4 Se at 2.65 Å (of which 1 Se is now 3.06 Å away), and lies 0.6 Å off the site. At a charge of 0, it has 3 Se at 2.52 to 2.68 Å, where Hg had 4 Se at 2.65 Å (of which 1 Se is now 3.40 Å away), and lies 0.9 Å off the site.", "These energies put the crystal 38 meV per atom above its competing phases of other formulas, so it is taken as level with them, which narrows the chemical potentials' range or fixes them.", "At a charge of +1 the defect can capture an electron from the conduction-band bottom, which frees 0.67 eV. The atoms then move, by 5.0 amu^½ Å in mass-weighted distance, and give 0.46 eV to phonons, so the emission peaks at 0.21 eV. Of that relaxation, 0.10 eV is the correction for the cell's size, mostly for the ions' polarisation beyond it. The motion and its forces are only those within the cell. By the forces that set off that motion, the phonons' mean energy is 20 meV, and so the Huang–Rhys factor is 23. That makes the band 0.23 eV wide at half its height in the cold, and 0.37 eV at 300 K. The two states' parabolas cross 0.02 eV up, which is the classical barrier to capture without light. Any error in HSE06's gap passes into these energies. Stiff modes rule the phonons' mean energy, so the Huang–Rhys factor is a lower bound. By these energies so much of what the capture frees goes to phonons that it would hardly give light, so its peak and width are only for information. In our tests in GaN, this method's emission peaks were 0.15 to 0.9 eV too low.", "No run was made at a negative charge, since the search stops where PBEsol shows no level of the defect's own for more electrons, so such a state isn't ruled out. That near the valence-band top, and at so high a charge, (+2/+1) may not lie in the gap at all, given the error of the correction for the cell's size.", "The charge +1 is stable by only 0.09 eV, which is within this method's error, so it may not be stable at all. Only the nearest neighbours are listed, so longer bonds may be left out.", "Another form of this crystal is 3 meV per atom lower, so this one may be unstable to a distortion that this supercell can't hold."], "on_the_method": {"known_error": "This sort of defect wasn't checked systematically, but donors' levels deeper than 0.1 eV were 0.4 eV from measured ones on average, and anion vacancies' 0.6 eV; formation energies were 0.5 eV off for Schottky and Frenkel pairs, nearly all in halides, and a like calculation of neutral oxygen vacancies was 0.8 eV off."}}, "run_times": {"this_property": ["Our DFT code, r²SCAN single point, 2 runs (4 atoms): 5 s (108 k-points) and 10 s (450 k-points) on 4 vCPUs (AMD EPYC).", "Our DFT code, r²SCAN single point with band energies, 2 runs (4 atoms, 243 k-points): 5 s (bands at 4 k-points) and 13 s (bands at 173 k-points) on 4 vCPUs (AMD EPYC).", "Our DFT code, HSE06 single point (4 atoms, 196 k-points): 22 s on 16 vCPUs (AMD EPYC).", "Our DFT code, r²SCAN single point with band energies (4 atoms, 240 k-points, bands at 4 k-points): 7 s on 4 vCPUs (AMD EPYC).", "Our DFT code, r²SCAN DFPT Γ-point phonons, permittivity and Born charges with their ground state (4 atoms, 450 k-points, further k-points of its own for the field's response): 26 s on 16 vCPUs (AMD EPYC).", "pydefect, finite-size charge corrections, 16 runs: 2 s each on 4 vCPUs, summing to 32 s.", "Its runs, timed or not, include those on the perfect crystal, and any on an element, but not those behind its hull of competing phases."]}}